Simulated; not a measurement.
{"formula": "BeSe", "space_group": "F-43m", "property": "a U for most anions' p and metals' d shells, and the gap", "method": {"name": "ACBN0, starting from the crystal as relaxed in r²SCAN", "program": "Octopus 16.4; Quantum ESPRESSO 7.5", "run_in": "PBEsol+U by ACBN0", "as_run": ["Octopus calculated a U, less its J, for each shell below, from its own orbitals and occupations by ACBN0, self-consistently in PBEsol, without spin or spin–orbit coupling and with no atom moved."], "by_quantity": ["band gap: PBEsol with ACBN0's U's"], "in_general": "ACBN0 gives most anions' p shells and most metals' filled or filling d shells a U, from their Hartree–Fock energy, self-consistently in PBEsol without spin–orbit coupling. Its orbitals aren't orthogonalised, which can change gaps by 1 eV. A magnet starts from its ground state's order, and its orbitals' states aren't searched. On 67 crystals, four magnetic, our tests missed measured gaps by 0.5 eV on average, and by up to 2.4. Octopus calculates the U's and the bands, and Quantum ESPRESSO checks the gap with the same U's. Our own scripts read the gaps from them."}, "notes": ["Octopus calculated a U, less its J, for each shell below, from its own orbitals and occupations by ACBN0, self-consistently in PBEsol, without spin or spin–orbit coupling and with no atom moved.", "Hubbard U: Se 4p 5.22 eV. No other shell gets one. A state counts towards a U by its share on that shell, so the U is smaller, often by half, where the shell's band mixes with another.", "The band edges were sought on the k-mesh, and at the ground state's own edges and nearest valleys."], "values": {"band_gap_by_ACBN0_in_eV": 3.83, "mean_U_of_the_most_electronegative_anion's_p_shell_by_ACBN0_in_eV": 5.2}, "structure": {"cell": {"a": 5.163}, "sites": [["Be", "4a", 0, 0, 0], ["Se", "4c", 0.25, 0.25, 0.25]], "relaxed_in": "r²SCAN", "starting_structure": "a calculated one from the Materials Project"}, "notes_on_the_results": {"notes": ["Band gap: those U's give 3.83 eV (Quantum ESPRESSO, which checks it, gives 3.85 eV). It is indirect, and the least direct one is 5.53 eV. In plain PBEsol, on the same structure, the gap is 2.51 eV."]}, "run_times": {"this_calculation": ["Octopus, PBEsol ACBN0 self-consistent DFT+U ground state with a second run without U (2 atoms, 4×4×4 k-mesh, 22×22×22 real-space grid): 39 s on 16 vCPUs (Intel Xeon)."]}}